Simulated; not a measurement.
{"material": "amorphous Si₄₅B₃₇N₁₈ at 2.664 g/cm³", "family": "covalent amorphous films", "design": {"base": "Si", "second": "N", "second_percent": 18, "third": "B", "third_percent": 37, "fourth": null, "fourth_percent": 0, "packing": 104}, "nominal_atomic_percent": {"B": 37.0, "N": 18.0, "Si": 45.0}, "method": "One cell of this glass, which learned potentials quenched from the melt and DFT then relaxed. One cell's values scatter about the glass's. Springs hindered gas molecules from forming while it was hot, and where there is Si they also hinder any O from bonding to C or H. The density is an input. So fast a quench leaves far more dangling bonds than a real film has, and the composition may really crystallise or unmix. VASP then calculated the cells in r²SCAN+rVV10 at one k-point, without spin. A cell counts as relaxed if no force is over 0.15 eV/Å. A learned potential proposes how the ions follow a strain or a field, and directions in which it slides are pinned. That can leave one cell's modulus a fifth too high. The moduli are Voigt's averages, an upper bound. Neighbours are counted within 0.4 Å of the sum of their covalent radii but not across four-membered rings, and their means are over the atoms other than hydrogen. The mean bond length averages each kind of bond's median, and leaves out bonds to hydrogen. The formation energy is from the elements' crystals and molecules, whose runs had their own cutoff and k-meshes, with no correction. The electrons' responses are plain r²SCAN's. The spectrum is of independent electrons on a finer mesh, with the empty bands raised by HSE06's shift. The index is at 633 nm, from ε∞ in a finite field, with that spectrum's dispersion. A defect's absorption can pull a cell's index below √ε∞.", "check_against_measurements": {"summary": "Against measurements on deposited films, at their measured densities, this method's mean error, and its root-mean-square error in a change, were: Young's modulus 15% high and 31% (9 cases, and 4 with no value); index 31% high and 76% (10 cases, and 7 with no value); dielectric constant κ 4% low and 23% (13 cases, and 1 with no value). Over amorphous materials of all sorts, they were 1% high and 2% for 50 bond lengths, and 1% high and 13% for 53 coordination numbers. The index did no better than predicting no change. No formation energy or thermal conductivity was compared.", "properties": {"Young's modulus": {"bar": "missed, with an error in a change of 31%, against a bar of 22% and 143% for predicting no change", "least_change_taken_as_resolved": "37%"}, "dielectric constant κ": {"bar": "missed, with an error in a change of 23%, against a bar of 15% and 40% for predicting no change", "least_change_taken_as_resolved": "27%"}, "mean bond length": {"bar": "missed, with an error in a change of 2.7% among films, against a bar of 2% and 22% for predicting no change", "least_change_taken_as_resolved": "4%"}, "mean coordination number": {"bar": "missed, with an error in a change of 13% (15% among films), against a bar of 10% and 69% for predicting no change", "least_change_taken_as_resolved": "17%"}}, "failed": {"refractive index": "an error in a change of 76%, against a bar of 3.5% and 18% for predicting no change"}}, "atoms_in_the_cell": {"B": 38, "N": 18, "Si": 46}, "density_g_per_cm3": 2.664, "youngs_modulus_gpa": 217.888, "mean_coordination": 4.294, "mean_bond_length_angstrom": 1.956, "formation_energy_ev_per_atom": -0.078, "pressure_gpa": 3.191, "bulk_modulus_gpa": 140.239, "shear_modulus_gpa": 87.783, "hse06_gap_between_levels_at_gamma_ev": 0.557, "failures": ["It gave no response to a field. Its ε∞ was very uneven or far too large, as a level in the gap can make it, and is left out."], "structure_from_the_learned_potential": {"cubic_cell_side_angstrom": 10.681, "positions_angstrom": {"B": [[6.743, 7.188, 2.766], [6.921, 6.138, 5.278], [2.768, 7.214, 6.263], [5.242, 3.413, 8.264], [3.929, 7.441, 7.559], [3.907, 6.318, 0.167], [0.839, 3.758, 8.239], [6.402, 0.621, 3.985], [3.394, 5.827, 7.055], [7.447, 4.175, 2.381], [4.695, 4.65, 7.07], [9.675, 0.98, 10.403], [0.268, 6.35, 7.494], [5.491, 6.06, 9.8], [5.222, 5.314, 0.651], [4.829, 8.838, 7.099], [2.643, 4.948, 3.133], [6.765, 7.65, 4.478], [0.145, 2.266, 3.36], [2.402, 1.242, 2.665], [1.507, 5.363, 8.222], [8.749, 1.355, 4.081], [10.151, 10.159, 3.213], [5.987, 5.015, 8.29], [8.555, 2.666, 7.519], [0.688, 1.015, 7.805], [6.241, 7.574, 10.001], [6.099, 5.551, 2.138], [8.088, 6.732, 3.974], [9.486, 5.423, 7.066], [4.716, 6.1, 8.153], [7.831, 5.877, 2.409], [1.733, 5.812, 6.455], [10.351, 5.047, 8.489], [2.004, 4.094, 9.511], [9.63, 7.37, 4.262], [9.908, 3.727, 7.409], [0.615, 2.216, 8.969]], "N": [[7.452, 1.39, 4.646], [1.378, 1.554, 3.646], [2.822, 0.009, 5.566], [2.269, 1.767, 1.333], [1.528, 4.251, 0.221], [0.837, 1.43, 6.452], [3.531, 0.389, 2.968], [8.413, 1.634, 0.69], [7.626, 9.568, 0.872], [10.586, 9.332, 2.117], [4.809, 9.148, 1.514], [9.018, 0.341, 3.043], [0.133, 10.082, 4.54], [5.528, 10.472, 4.754], [9.801, 2.241, 4.416], [0.062, 2.026, 10.25], [10.515, 2.902, 2.115], [6.339, 0.623, 2.518]], "Si": [[6.361, 8.381, 1.17], [3.612, 1.398, 0.255], [10.475, 6.062, 5.417], [1.472, 4.577, 4.734], [0.954, 2.752, 0.842], [5.723, 3.513, 1.422], [2.205, 7.025, 2.743], [3.728, 3.123, 9.425], [1.065, 8.071, 6.945], [7.918, 4.637, 4.232], [2.785, 6.701, 9.223], [5.203, 6.489, 3.997], [1.454, 9.914, 8.267], [4.802, 0.163, 1.815], [5.522, 1.524, 7.353], [10.644, 7.616, 2.563], [3.673, 2.823, 7.048], [10.452, 9.771, 0.413], [7.465, 3.766, 8.906], [6.505, 0.375, 9.112], [4.523, 4.22, 3.332], [9.69, 3.689, 5.398], [7.685, 7.945, 8.486], [8.326, 9.607, 6.964], [8.626, 8.432, 10.574], [6.268, 9.165, 5.728], [9.24, 4.831, 10.187], [8.964, 3.283, 1.342], [1.269, 0.542, 5.063], [3.497, 8.083, 1.053], [8.757, 0.796, 8.404], [5.363, 9.045, 8.997], [7.54, 6.01, 7.197], [3.65, 10.436, 7.088], [3.389, 10.177, 9.64], [3.41, 7.833, 4.508], [9.157, 6.52, 1.054], [1.39, 3.081, 6.466], [7.869, 0.307, 1.768], [5.707, 4.32, 5.366], [7.156, 2.423, 6.023], [2.684, 5.081, 1.184], [1.633, 8.655, 10.255], [10.088, 8.84, 5.508], [3.89, 10.116, 4.355], [6.842, 2.145, 10.501]]}}, "structure_relaxed_by_dft": {"cubic_cell_side_angstrom": 10.681, "positions_angstrom": {"B": [[6.791, 7.199, 2.771], [6.947, 6.101, 5.276], [2.712, 7.163, 6.148], [5.192, 3.447, 8.244], [3.671, 7.449, 7.599], [3.916, 6.377, 0.087], [0.823, 3.773, 8.227], [6.4, 0.594, 3.997], [3.309, 5.811, 7.015], [7.474, 4.227, 2.338], [4.686, 4.687, 7.019], [9.651, 1.02, 10.419], [0.321, 6.366, 7.515], [5.448, 6.108, 9.741], [5.162, 5.37, 0.657], [4.867, 8.687, 7.186], [2.63, 4.936, 3.083], [6.791, 7.625, 4.488], [0.147, 2.245, 3.383], [2.393, 1.215, 2.675], [1.601, 5.342, 8.174], [8.731, 1.348, 4.091], [10.134, 10.182, 3.247], [5.934, 5.061, 8.293], [8.536, 2.67, 7.521], [0.795, 1.044, 7.835], [6.283, 7.537, 10.024], [6.179, 5.573, 2.073], [8.129, 6.723, 3.972], [9.472, 5.471, 7.112], [4.72, 6.182, 8.06], [7.914, 5.909, 2.393], [1.664, 5.747, 6.394], [10.355, 5.049, 8.497], [1.962, 4.032, 9.499], [9.66, 7.383, 4.302], [9.893, 3.754, 7.402], [0.65, 2.246, 8.998]], "N": [[7.436, 1.371, 4.669], [1.391, 1.537, 3.667], [2.812, 10.548, 5.565], [2.25, 1.734, 1.335], [1.53, 4.261, 0.218], [0.897, 1.426, 6.474], [3.525, 0.363, 2.977], [8.392, 1.677, 0.668], [7.642, 9.582, 0.872], [10.603, 9.356, 2.176], [4.836, 9.144, 1.521], [9.001, 0.354, 3.043], [0.079, 10.112, 4.583], [5.532, 10.414, 4.748], [9.792, 2.226, 4.426], [0.06, 2.061, 10.257], [10.518, 2.911, 2.144], [6.331, 0.63, 2.523]], "Si": [[6.397, 8.382, 1.178], [3.566, 1.333, 0.228], [10.446, 6.066, 5.457], [1.395, 4.561, 4.643], [0.956, 2.766, 0.866], [5.658, 3.57, 1.427], [2.222, 7.017, 2.673], [3.673, 3.049, 9.384], [1.096, 8.094, 6.939], [7.932, 4.634, 4.199], [2.627, 6.789, 9.255], [5.255, 6.39, 3.969], [1.495, 9.923, 8.295], [4.801, 0.168, 1.82], [5.399, 1.458, 7.299], [0.003, 7.636, 2.614], [3.642, 2.888, 6.991], [10.484, 9.869, 0.496], [7.455, 3.838, 8.932], [6.467, 0.454, 9.112], [4.462, 4.137, 3.388], [9.717, 3.68, 5.372], [7.776, 7.957, 8.545], [8.301, 9.621, 6.973], [8.721, 8.502, 10.585], [6.256, 9.109, 5.748], [9.275, 4.867, 10.196], [8.983, 3.307, 1.345], [1.283, 0.509, 5.082], [3.529, 8.109, 0.992], [8.723, 0.815, 8.412], [5.495, 9.064, 9.018], [7.53, 6.043, 7.217], [3.633, 10.273, 7.085], [3.429, 10.037, 9.718], [3.476, 7.756, 4.435], [9.241, 6.583, 1.062], [1.343, 3.114, 6.441], [7.864, 0.332, 1.76], [5.768, 4.287, 5.361], [7.121, 2.359, 6.072], [2.792, 5.015, 1.127], [1.558, 8.693, 10.301], [10.076, 8.855, 5.555], [3.898, 10.043, 4.328], [6.808, 2.231, 10.515]]}}, "run_times": ["melt and quenches on learned NEPs in LAMMPS, and an anneal on PET-MAD-S 1.6, 6 runs (98 to 102 atoms): 4,528 to 6,436 s each on 4 vCPUs (AMD EPYC).", "r²SCAN+rVV10 relaxation in VASP, 6 runs (98 to 102 atoms): 361 to 1,093 s each on 16 vCPUs (AMD EPYC, Intel Xeon).", "r²SCAN response to a field in VASP, 3 runs (98 to 102 atoms): 1,039 to 2,110 s each on 16 vCPUs (AMD EPYC, Intel Xeon).", "r²SCAN+rVV10 force constants in VASP, 3 runs (98 to 102 atoms): 548 to 569 s each on 16 vCPUs (AMD EPYC).", "r²SCAN+rVV10 elastic constants in VASP, 6 runs (98 to 102 atoms): 591 to 1,033 s each on 16 vCPUs (AMD EPYC, Intel Xeon).", "HSE06 levels in VASP, 4 runs (98 to 102 atoms): 70 to 97 s each on 16 vCPUs (AMD EPYC, Intel Xeon).", "r²SCAN optical spectrum in VASP, 4 runs (98 to 102 atoms): 279 to 432 s each on 16 vCPUs (AMD EPYC).", "r²SCAN response to a field in VASP, with no result: 65 s on 16 vCPUs (AMD EPYC)."]}